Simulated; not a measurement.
{"formula": "Cs3TlAu6S5", "space_group": "P31m", "property": "orbital make-up of the electronic states", "method": {"name": "r²SCAN+rVV10, with Löwdin's projections of the states", "program": "our DFT code", "known_error": "In our tests on 61 crystals, our DFT code and VASP agreed within 0.05 eV on a centre and 1 point on a share nine times in ten, but another choice of orbitals often changes a share by 10 to 60% of itself, and typically moves a centre by 0.1 eV, or by 0.3 for an early metal's d and 0.7 for a metal's p."}, "notes": ["Our DFT code projects the states on free atoms' orbitals, made orthogonal by Löwdin's method, and our own script averages over energy, so counts and shares are approximate.", "A shell's centre is the mean energy of the middle 80% of its filled states, over all its element's atoms, and its marks are the means around their 10% and 90% points. Its count includes its share of the bonds, so a formally empty shell has one too.", "Energies are from the valence-band top, and states are counted down to −12 eV, or −17 for Cs 5p, Tl 6s, Tl 6p and S 3p. A shell may have gaps between its marks, so its centre is a mean and needn't be a level. Weight in a distant band can pull a mark far out, and the centre too.", "The shares of the highest filled and the lowest empty state are means over any states that are degenerate with them. Those within 0.3 eV can differ, since a flatter band nearby can outweigh that state.", "The empty d shell of Cs isn't projected on, so the other atoms' shares take in part of that weight.", "These states are calculated without spin–orbit coupling, which would split Au 5d, Cs 5p and Tl 6p.", "The remaining notes are on the crystal's structure and ground state.", "The gap in r²SCAN+rVV10 is typically 20 to 30% too narrow, by our tests."], "caution": "Some of these results are doubtful; see the notes after them.", "structure": {"cell": {"a": 10.064, "c": 5.349}, "sites": [["Cs", "3c", 0.3855, 0, 0], ["Tl", "1a", 0, 0, 0.4148], ["Au", "6d", 0.1702, 0.7191, 0.5159], ["S", "2b", "1/3", "2/3", 0.2861], ["S", "3c", 0.7597, 0, 0.7493]], "relaxed_in": "r²SCAN+rVV10", "starting_structure": "a calculated one, made by putting other elements into a structure from the Materials Project or the Crystallography Open Database and relaxing it with the learned potential PET-OMat"}, "values": {"filled_shells": {"Cs 5p": {"electrons_per_atom": 6.0, "centre_eV": -8.07, "lower_mark_eV": -8.2, "upper_mark_eV": -7.5}, "Tl 6s": {"electrons_per_atom": 1.9, "centre_eV": -3.99, "lower_mark_eV": -5.5, "upper_mark_eV": -0.6}, "Tl 6p": {"electrons_per_atom": 1.0, "centre_eV": null, "lower_mark_eV": null, "upper_mark_eV": -0.1}, "Au 5d": {"electrons_per_atom": 9.6, "centre_eV": -3.09, "lower_mark_eV": -4.9, "upper_mark_eV": -1.6}, "S 3p": {"electrons_per_atom": 4.8, "centre_eV": -2.71, "lower_mark_eV": -5.8, "upper_mark_eV": -0.4}}, "shares_within_0.3_eV_of_the_valence_band_top_percent": {"S 3p": 57, "Au 5d": 21, "Tl 6p": 7, "Tl 6s": 7, "the rest": 7}, "shares_within_0.3_eV_of_the_conduction_band_bottom_percent": {"Tl 6p": 6, "S 3p": 5, "Au 5d": 1, "Tl 6s": 1, "the rest": 87}, "shares_of_the_highest_filled_state_percent": {"S 3p": 63, "Au 5d": 15, "Tl 6s": 11, "Tl 6p": 5, "the rest": 5}, "shares_of_the_lowest_empty_state_percent": {"S 3p": 3, "Tl 6s": 1, "Tl 6p": 1, "Au 5d": 1, "the rest": 94}}, "ground_state": {"method": "r²SCAN+rVV10", "program": "our DFT code", "energy_above_hull_meV_per_atom": 19, "magnetic_order": "none"}, "notes_on_the_results": {"notes": ["Part of Tl 6p lies far down, among the s bands, which pull its lower mark down to −11.3 eV, and can pull its centre too, which comes out at −2.53 eV, so neither is given as a value.", "The highest energy at which Cs 5p holds most of the states is −7.92 eV, and the next band begins 1.80 eV above that.", "The rest of the states lies in shells that aren't named, such as most elements' outer s, or in no orbital, as between the atoms. At the conduction-band bottom it is so large that the named shells are a poor description. Most metals' empty p shells aren't projected on, so their neighbours' counts and shares take in part of that weight."]}, "run_times": {"this_property": ["Our DFT code, r²SCAN+rVV10 single point with density of states (15 atoms, 45 k-points, 539-point k-mesh for the density of states): 41 s on 16 vCPUs (AMD EPYC)."]}}